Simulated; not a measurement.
{"material": "amorphous Hf₀.₆Ta₀.₄O₁.₃₄N₀.₅₇ on Si", "family": "amorphous insulators on silicon, germanium and other cubic channels", "design": {"channel": "Si", "host": "Hf", "guest": "Ta", "share": 0.4, "nitrogen": 0.3}, "what": "one cell of amorphous Hf₀.₆Ta₀.₄O₁.₃₄N₀.₅₇", "formula": "Hf21Ta14N20O47", "method": "Quenched from the melt with the learned potential PET-MAD, which also gave the vibrations, and relaxed with its cell in r²SCAN (our DFT code). The gap with vibrations is from one snapshot, so its difference from the gap at rest is noisy. A gap is at Γ. It passes over one filled level for every 20 anions, and up to as many empty ones that are spread over fewer than ten atoms. The optical permittivity is from r²SCAN in VASP.", "check_against_measurements": {"summary": "This method failed its check, against internal photoemission from one group on 12 channels and photoemission from seven groups on silicon. Between channels, a change in the insulator's conduction edge over the channel's valence edge was 0.68 eV off (root mean square), where 0.5 was allowed and predicting no change gives 0.70. A change of insulator was 0.69 eV off for electrons, against 0.64, and 0.87 for holes, against 0.92. Without silica, both were about twice as far off as predicting no change. Against internal photoemission, the conduction edges of insulators other than silica lay 0.5 eV too low on silicon, on average, and 0.5 eV too high on germanium. Barriers for holes were 0.7 eV too high on average, and Al₂O₃'s and HfO₂'s on silicon 0.9 to 2.3 eV too high. Nine of the alloy channels weren't compared, SiGe among them. The channel's gap, which the barrier for electrons subtracts, is unchecked, as are the density, the permittivity and the bonds.", "properties": {}}, "caveats": ["By our own rule, a cell is partly crystallised if its cations' strongest Bragg peak is over half a perfect crystal's. Glassy ones have 0.15 to 0.4 of it, and some lie between.", "The hybrid's gaps of these glasses can miss those of real films by about 2 eV either way. Silica's is 9.9 eV against a measured 8.9 (Afanas'ev and Stesmans, 2000)."], "quench_ps": 13.8, "partly_crystallised": false, "density_g_cm3": 9.027, "optical_permittivity_zz": 5.154, "gap_ev": {"r2scan": 3.105, "hse06": 3.918, "dielectric_dependent_pbe0": 4.229, "dielectric_dependent_pbe0_with_vibrations": 4.211}, "cations": {"Hf": {"anions_around": 6.667, "median_bond_angstrom": 2.15}, "Ta": {"anions_around": 5.429, "median_bond_angstrom": 1.973}}, "largest_force_left_ev_angstrom": 0.035, "structure_from_learned_potential": {"lattice_angstrom": [[11.124, 0.0, 0.0], [0.0, 11.124, 0.0], [0.0, 0.0, 11.124]], "sites_fractional": [["Hf", 0.5925, 0.079, 0.0119], ["Hf", 0.0159, 0.8183, 0.6035], ["O", 0.9913, 0.9469, 0.0045], ["O", 0.7866, 0.4548, 0.1564], ["Ta", 0.0496, 0.5233, 0.4845], ["N", 0.2723, 0.7053, 0.2082], ["O", 0.3219, 0.6117, 0.6481], ["Ta", 0.0661, 0.3148, 0.2454], ["O", 0.0243, 0.8263, 0.7877], ["O", 0.4656, 0.9037, 0.2884], ["Hf", 0.3638, 0.217, 0.8231], ["N", 0.8742, 0.0618, 0.1948], ["O", 0.2959, 0.053, 0.8709], ["Ta", 0.3424, 0.7687, 0.6065], ["Ta", 0.0962, 0.7197, 0.2593], ["Hf", 0.6464, 0.3684, 0.2173], ["Ta", 0.4095, 0.8838, 0.9174], ["O", 0.0386, 0.4231, 0.1078], ["O", 0.8786, 0.4587, 0.5999], ["N", 0.4057, 0.4178, 0.8191], ["Hf", 0.322, 0.89, 0.1885], ["O", 0.6611, 0.7265, 0.3989], ["O", 0.874, 0.5676, 0.8948], ["O", 0.2305, 0.3426, 0.2587], ["N", 0.1511, 0.5676, 0.3514], ["O", 0.5307, 0.1297, 0.1988], ["O", 0.9858, 0.0127, 0.6652], ["N", 0.0607, 0.6712, 0.0851], ["Hf", 0.2364, 0.4742, 0.7407], ["O", 0.1817, 0.1241, 0.5526], ["Ta", 0.4302, 0.404, 0.0053], ["Ta", 0.2344, 0.6822, 0.0244], ["N", 0.7116, 0.2256, 0.1059], ["Hf", 0.3672, 0.2049, 0.1999], ["Ta", 0.5826, 0.6518, 0.0805], ["O", 0.9032, 0.3107, 0.9375], ["O", 0.4083, 0.479, 0.4058], ["O", 0.4242, 0.1787, 0.6552], ["N", 0.1522, 0.892, 0.2816], ["Ta", 0.3436, 0.1105, 0.5258], ["Hf", 0.0338, 0.6453, 0.8295], ["O", 0.4387, 0.9905, 0.0542], ["N", 0.8171, 0.8166, 0.6109], ["O", 0.5221, 0.5968, 0.2297], ["Hf", 0.0967, 0.3191, 0.9479], ["O", 0.8397, 0.1804, 0.5169], ["N", 0.97, 0.3939, 0.3758], ["N", 0.7078, 0.9737, 0.4232], ["O", 0.3755, 0.1777, 0.3788], ["O", 0.3124, 0.5191, 0.0646], ["Hf", 0.3216, 0.5196, 0.2612], ["O", 0.0414, 0.6369, 0.6476], ["Hf", 0.8861, 0.5691, 0.0724], ["Ta", 0.6888, 0.8327, 0.7385], ["O", 0.1557, 0.4338, 0.5754], ["N", 0.9218, 0.8242, 0.2433], ["Hf", 0.83, 0.8747, 0.085], ["O", 0.6311, 0.6853, 0.8], ["N", 0.2008, 0.2822, 0.7779], ["Hf", 0.5524, 0.5716, 0.4408], ["O", 0.673, 0.9535, 0.1273], ["O", 0.7877, 0.0697, 0.9441], ["N", 0.4487, 0.7431, 0.0101], ["O", 0.0507, 0.1211, 0.8691], ["O", 0.3592, 0.8365, 0.7601], ["O", 0.801, 0.8446, 0.887], ["O", 0.6895, 0.4637, 0.3829], ["Hf", 0.8141, 0.3536, 0.462], ["Ta", 0.0084, 0.9894, 0.3011], ["Hf", 0.9157, 0.9743, 0.8342], ["O", 0.568, 0.9499, 0.8685], ["O", 0.5631, 0.8464, 0.6261], ["N", 0.9524, 0.9416, 0.4563], ["O", 0.4981, 0.2288, 0.9542], ["O", 0.7133, 0.4062, 0.7878], ["N", 0.2402, 0.8615, 0.0061], ["N", 0.21, 0.6235, 0.8642], ["O", 0.756, 0.0145, 0.7179], ["O", 0.2754, 0.2794, 0.0104], ["N", 0.5725, 0.5049, 0.9901], ["Hf", 0.5472, 0.8686, 0.4381], ["Hf", 0.1613, 0.0292, 0.9972], ["Hf", 0.0793, 0.1767, 0.693], ["Ta", 0.8614, 0.1768, 0.0517], ["N", 0.4607, 0.364, 0.1766], ["O", 0.4363, 0.7216, 0.4666], ["O", 0.9759, 0.6922, 0.4388], ["O", 0.5759, 0.5268, 0.6071], ["N", 0.7512, 0.7012, 0.0906], ["O", 0.0444, 0.2021, 0.0926], ["Hf", 0.5739, 0.5136, 0.7823], ["Hf", 0.8268, 0.7941, 0.4048], ["N", 0.0546, 0.454, 0.818], ["O", 0.2482, 0.069, 0.1517], ["Hf", 0.6983, 0.0847, 0.2644], ["O", 0.0608, 0.1582, 0.3186], ["Ta", 0.884, 0.4066, 0.7766], ["Ta", 0.8197, 0.0198, 0.5566], ["O", 0.9261, 0.2585, 0.7086], ["O", 0.1912, 0.8178, 0.5588], ["O", 0.7047, 0.2486, 0.3443], ["O", 0.3911, 0.9516, 0.5194]]}, "structure_after_r2scan": {"lattice_angstrom": [[10.575, 0.216, 0.116], [0.216, 10.946, 0.015], [0.116, 0.015, 11.629]], "sites_fractional": [["Hf", 0.602, 0.0868, 0.0234], ["Hf", 0.0483, 0.8325, 0.6068], ["O", 0.9581, 0.9744, 0.0112], ["O", 0.7055, 0.4645, 0.104], ["Ta", 0.0431, 0.526, 0.5167], ["N", 0.2493, 0.6693, 0.1818], ["O", 0.3844, 0.5865, 0.6702], ["Ta", 0.0495, 0.3707, 0.2871], ["O", 0.0326, 0.8407, 0.782], ["O", 0.4701, 0.8991, 0.2834], ["Hf", 0.3956, 0.1948, 0.8262], ["N", 0.9023, 0.9752, 0.2486], ["O", 0.2779, 0.0429, 0.8573], ["Ta", 0.3957, 0.7559, 0.6442], ["Ta", 0.1051, 0.7013, 0.2955], ["Hf", 0.6375, 0.3402, 0.2106], ["Ta", 0.4011, 0.9004, 0.9331], ["O", 0.9833, 0.4394, 0.1508], ["O", 0.884, 0.491, 0.6236], ["N", 0.4131, 0.3929, 0.8107], ["Hf", 0.3191, 0.8748, 0.1897], ["O", 0.6802, 0.7277, 0.3964], ["O", 0.8398, 0.5675, 0.874], ["O", 0.222, 0.3346, 0.2336], ["N", 0.1381, 0.5227, 0.3553], ["O", 0.5517, 0.1526, 0.1947], ["O", 0.9762, 0.0222, 0.6698], ["N", 0.0079, 0.6948, 0.0135], ["Hf", 0.2356, 0.4765, 0.7484], ["O", 0.1853, 0.1356, 0.557], ["Ta", 0.4285, 0.4137, 0.9837], ["Ta", 0.1903, 0.6875, 0.0107], ["N", 0.7648, 0.2093, 0.1286], ["Hf", 0.357, 0.1916, 0.1848], ["Ta", 0.574, 0.6505, 0.0881], ["O", 0.9017, 0.3359, 0.945], ["O", 0.4055, 0.4744, 0.4004], ["O", 0.4328, 0.1861, 0.6535], ["N", 0.1677, 0.8651, 0.3156], ["Ta", 0.3539, 0.1409, 0.5154], ["Hf", 0.0061, 0.6618, 0.83], ["O", 0.4083, 0.0277, 0.0755], ["N", 0.8361, 0.8056, 0.5924], ["O", 0.5037, 0.6064, 0.2382], ["Hf", 0.1197, 0.3449, 0.9631], ["O", 0.7949, 0.1952, 0.5534], ["N", 0.9419, 0.4097, 0.4254], ["N", 0.7139, 0.9755, 0.4278], ["O", 0.3726, 0.195, 0.3643], ["O", 0.2481, 0.4739, 0.0142], ["Hf", 0.3258, 0.4949, 0.2543], ["O", 0.0616, 0.6451, 0.6533], ["Hf", 0.8574, 0.5477, 0.0462], ["Ta", 0.7067, 0.81, 0.7055], ["O", 0.1699, 0.4341, 0.5885], ["N", 0.9369, 0.7324, 0.2476], ["Hf", 0.8706, 0.8395, 0.1082], ["O", 0.629, 0.658, 0.7263], ["N", 0.2081, 0.284, 0.805], ["Hf", 0.5554, 0.5721, 0.4143], ["O", 0.7039, 0.9587, 0.1201], ["O", 0.7675, 0.0957, 0.916], ["N", 0.4706, 0.7915, 0.0483], ["O", 0.0328, 0.1089, 0.8709], ["O", 0.4145, 0.8051, 0.8002], ["O", 0.7974, 0.8192, 0.8478], ["O", 0.687, 0.4581, 0.3403], ["Hf", 0.7648, 0.3592, 0.4754], ["Ta", 0.0523, 0.0178, 0.3222], ["Hf", 0.8967, 0.9745, 0.8287], ["O", 0.5216, 0.0207, 0.8784], ["O", 0.5525, 0.8576, 0.6202], ["N", 0.9766, 0.9592, 0.4671], ["O", 0.5222, 0.2469, 0.9582], ["O", 0.7056, 0.3835, 0.7792], ["N", 0.2276, 0.8679, 0.0162], ["N", 0.2069, 0.6449, 0.8553], ["O", 0.7381, 0.9973, 0.7073], ["O", 0.2757, 0.2249, 0.0128], ["N", 0.5257, 0.549, 0.9587], ["Hf", 0.5465, 0.8725, 0.432], ["Hf", 0.1617, 0.0527, 0.0036], ["Hf", 0.1031, 0.1672, 0.7161], ["Ta", 0.8834, 0.1796, 0.0133], ["N", 0.4479, 0.3703, 0.1544], ["O", 0.4466, 0.7191, 0.4821], ["O", 0.0188, 0.7074, 0.4582], ["O", 0.6174, 0.4658, 0.5585], ["N", 0.7446, 0.7009, 0.0823], ["O", 0.0496, 0.1998, 0.0741], ["Hf", 0.5619, 0.4912, 0.7342], ["Hf", 0.8491, 0.8101, 0.3987], ["N", 0.0546, 0.4686, 0.8333], ["O", 0.2092, 0.0512, 0.1914], ["Hf", 0.7253, 0.0707, 0.2653], ["O", 0.0347, 0.1962, 0.3207], ["Ta", 0.8818, 0.4163, 0.7715], ["Ta", 0.8211, 0.0293, 0.5603], ["O", 0.9556, 0.2722, 0.7069], ["O", 0.2399, 0.8266, 0.6118], ["O", 0.7118, 0.2352, 0.3511], ["O", 0.4006, 0.9824, 0.4985]]}, "run_times": ["r²SCAN and HSE06 on the channel's crystal in our DFT code (8 atoms): 26 s on 16 vCPUs (Intel Xeon).", "melt, quench and vibrations of the glass with PET-MAD, 6 runs (102 atoms): 3,361 to 5,894 s each on 4 vCPUs (AMD EPYC).", "r²SCAN relaxation of the glass in our DFT code, 6 runs (102 atoms): 476 to 1,378 s each on 16 vCPUs (Intel Xeon).", "levels of the glass in our DFT code, once with HSE06 and twice with dielectric-dependent PBE0, 6 runs (102 atoms): 443 to 1,097 s each on 16 vCPUs (AMD EPYC, Intel Xeon).", "melt and quench of the insulator on the channel with PET-MAD, 10 runs (218 atoms): 842 to 1,650 s each on 16 vCPUs (AMD EPYC, Intel Xeon).", "r²SCAN relaxation of the stack in our DFT code, 10 runs (218 atoms): 162 to 438 s each on 16 vCPUs (AMD EPYC, Intel Xeon)."]}